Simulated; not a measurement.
{"formula": "Nb5VRu2", "space_group": "I4/mmm", "property": "Bader charges", "method": {"name": "r²SCAN, with Bader's analysis of the density", "program": "our DFT code", "known_error": "In our tests on over 100 crystals, our DFT code's and VASP's mean charges of an element differed by 0.01 e in the median, and by about 0.3 e at most, in perchlorates, where our DFT code's match a calculation with all the electrons."}, "notes": ["Sites are numbered by element in the order of the structure's list, and are given only where an element's atoms differ by 0.05 e or more.", "A Bader charge is not an oxidation state: in a salt it's usually smaller, and in an alloy it also counts how the atoms share the space.", "Our own script averages the atoms' charges, and gives any maximum of the density on a bond between two like atoms of a non-metal or metalloid to those atoms.", "Electrons between the atoms, as in an electride, count as an atom's unless the density has a maximum there."], "values": {"mean_charges_e": {"Nb": 0.51, "V": 0.35, "Ru": -1.45}, "charges_of_unlike_sites_e": {"Nb1": 0.13, "Nb2": 0.61}, "mean_basin_volumes_Å3": {"Nb": 15.4, "V": 12.6, "Ru": 19.9}}, "structure": {"cell": {"a": 6.38, "c": 6.358}, "sites": [["Nb", "2a", 0, 0, 0], ["Nb", "8f", 0.25, 0.25, 0.25], ["V", "2b", 0, 0, 0.5], ["Ru", "4c", 0, 0.5, 0]], "relaxed_in": "r²SCAN", "starting_structure": "a calculated one from the Alexandria database"}, "ground_state": {"method": "r²SCAN", "program": "our DFT code", "energy_above_hull_meV_per_atom": 21, "magnetic_order": "none"}, "run_times": {"this_property": ["Our DFT code, r²SCAN single point with Bader charges (8 atoms, 9×9×9 k-mesh): 25 s on 4 vCPUs (AMD EPYC)."]}}